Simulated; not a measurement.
{"formula": "YMn6Ge6", "space_group": "P6/mmm", "property": "magnetocrystalline anisotropy and orbital moments", "method": {"name": "r²SCAN with spin–orbit coupling, in the projected form, by second variation, summed by tetrahedra, without the spins' canting", "program": "dft", "known_error": "On 20 ferromagnetic metals in our tests, given their measured structures and orders, it had the measured easy direction for 16 and the anisotropy constant within a factor of two for 10, but another order can reverse its sign. r²SCAN has no unique form for spins that can tilt. On 60 random magnets with small cells, in the DFT code but with smearing, older PAW data and coarser k-meshes, the spin–orbit part in its multicollinear form, which we trust less, differed from the projected form's by a median of 21%, and had the other sign for 6."}, "notes": ["The anisotropy is for 0 K, and includes the dipolar energy. We haven't tested the orbital moments against measurements.", "An element's sites are numbered as they come in the structure.", "The remaining notes are on the crystal's structure and ground state.", "r²SCAN can give a metal moments that are too large, or that the real one lacks, and can choose the wrong order."], "values": {"anisotropy_constant_MJ_per_m3": -0.05, "anisotropy_energy_meV_per_magnetic_atom": -0.0099, "easy_plane_at_right_angles_to": "c", "direction_is_clear_of_the_k_point_error": true, "orbital_moments_μB": {"spins along c": {"Mn": 0.022}, "spins along a": {"Mn": 0.018}}}, "structure": {"cell": {"a": 5.183, "c": 8.145}, "sites": [["Y", "1a", 0, 0, 0], ["Mn", "6i", 0.5, 0, 0.2517], ["Ge", "2c", "1/3", "2/3", 0], ["Ge", "2d", "1/3", "2/3", 0.5], ["Ge", "2e", 0, 0, 0.3448]], "relaxed_in": "r²SCAN", "starting_structure": "a calculated one from the Materials Project"}, "ground_state": {"method": "r²SCAN", "program": "dft", "energy_above_hull_meV_per_atom": 36, "magnetic_order": "antiferromagnetic"}, "notes_on_the_results": {"notes": ["In the calculated order, spins are parallel out to 4.04 Å, and opposed in all of the Mn–Mn pairs at 4.10 Å and in none at 4.49 Å. The real crystal's pattern can be another.", "Spin–orbit coupling is added to the collinear state by second variation. In r²SCAN the spin moments within atomic spheres are Mn ±2.46, Ge2 ±0.15, Ge3 ±0.14 μB.", "The spins lie in the plane at right angles to c. Along c they cost 0.0099 meV per magnetic atom more, so K = −0.050 MJ/m³, to within about 0.004 from the k-points and how they are summed.", "In meV per magnetic atom, the energy along a less that along c is made of +0.091 from spin–orbit coupling in second variation with smearing, +0.000 from removing the smearing and −0.101 from the dipolar fields between the atoms (without a sample's shape). Half the change in each element's spin–orbit energy is Y −0.009, Mn +0.149, Ge −0.051. That splits what two elements cause together equally between them, and would add up to the first part if second order were exact.", "Orbital moments are means over a site's atoms, projected on orthogonalised (Löwdin) atomic orbitals, in second variation, and positive where parallel to the atom's spin.", "The dipolar part is summed over the spin density of the run without spin–orbit coupling. It leaves out each atom's field on itself, taking an atom to be all the points that lie nearest to it. With touching spheres as the atoms, it would be −0.100 meV per magnetic atom, in place of −0.101.", "In its projected form, r²SCAN sees the spin density only along the direction that is being tested, so a tilt of the spins away from that direction has no exchange field. Symmetry lets the spins cant when they lie along some of these directions. The projected form leaves out the energy of that canting, which can exceed the whole anisotropy, and reverse its sign.", "The finest k-mesh has 1,176 points. The directions' energies are summed on it by tetrahedra, which have no smearing but converge more slowly with the k-mesh. The density, the spin and orbital moments and the elements' shares have a Gaussian smearing of 0.1 eV. The PAW data and the cutoff, of 528 eV, are the defaults of the DFT code."]}, "run_times": {"this_property": ["r²SCAN single point (26 atoms, 147 k-points, spin-polarised): 58 s on 8 vCPUs (Intel Xeon).", "NumPy and SciPy, dipolar sum over the spin density: 18 s on 8 vCPUs (Intel Xeon).", "r²SCAN single point with force-theorem magnetic anisotropy, continued from the converged state (26 atoms, 147 k-points, 1,176-point k-mesh for the non-self-consistent bands, spin-polarised): 7.5 min on 8 vCPUs (Intel Xeon).", "Together these used 70 vCPU-minutes."]}}